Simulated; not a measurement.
{"formula": "BiSb3Te6", "space_group": "R-3m", "property": "a calculation that gave no result", "of": {"calculation": "a search for hops in a learned potential", "settings": {"ion": "Te", "by": "interstitial"}}, "method": {"name": "a search for hops in a learned potential, for the crystal as relaxed in r²SCAN+rVV10", "program": "UPET 0.3.1, and the DFT code"}, "notes": ["The remaining notes are on the crystal's structure and ground state.", "The ground state's band edges weren't searched for again with spin–orbit coupling, so its gap with that may be too wide. The ground state's two gaps alone don't show whether spin–orbit coupling has inverted the bands.", "Without spin–orbit coupling, the gap in r²SCAN+rVV10 of a compound of Pb, Bi or Po can be far wider than the real one, as it is in PbTe and Bi₂Te₃.", "With spin–orbit coupling a gap in r²SCAN+rVV10 is usually too narrow, unless the bands are inverted, so it needn't be nearer the real one than the gap without."], "structure": {"cell": {"a": 8.628, "c": 31.106}, "sites": [["Bi", "6c", 0, 0, 0.3984], ["Sb", "18h", 0.1659, 0.8341, 0.9363], ["Te", "3a", 0, 0, 0], ["Te", "6c", 0, 0, 0.2162], ["Te", "9e", 0.5, 0, 0], ["Te", "18h", 0.1621, 0.8379, 0.1192]], "relaxed_in": "r²SCAN+rVV10", "starting_structure": "an ordered model of a disordered alloy, made by putting other elements into a structure from the Materials Project or the Crystallography Open Database and relaxing it with the learned potential PET-OMat"}, "ground_state": {"method": "r²SCAN+rVV10", "program": "dft", "energy_above_hull_meV_per_atom": 0, "magnetic_order": "none"}, "notes_on_the_results": {"notes": ["No barrier is given for interstitial Te, since the learned potential PET-MAD lets the extra Te bond to another, as a neutral atom would and an ion wouldn't, so it may have missed the ion's own hops. So DFT had no sound path to calculate. The search ran in the learned potential PET-MAD, in a supercell of 80 atoms that repeats every 14.4 Å, with the crystal's lattice held. The interstitial and its saddles were then relaxed again in a cell of 320 atoms (22.5 Å), whose energies are given. The potential has no notion of charge. The interstitial can rest in several forms. Form A is a pair of Te atoms 2.75 Å apart that share one Te4 site. Form B, which is 0.02 eV higher, is a pair of Te atoms 2.71 Å apart that share one Te2 site. Form C, which is 0.04 eV higher, is a pair of Te atoms 2.70 Å apart that share one Te4 site. Form D, which is 0.14 eV higher, is a pair of Te atoms 2.69 Å apart that share one Te4 site. Energies are counted from the interstitial's lowest form. The interstitial's lowest hops are one from form A to form C, of 1.31 Å, with its saddle at 0.05 eV; one from form B to form B, of 1.25 Å along a, at 0.06 eV; one from form B to form B, in which 2 atoms move together, by 0.83 and 0.83 Å, at 0.10 eV; one from form D to form D, of 1.00 Å along a, at 0.15 eV; one from form A to form B, in which 3 atoms move together, by 1.37, 1.36 and 1.18 Å, at 0.18 eV. Of 36 candidate hops, 8 were followed to a saddle, and 2 of those proved to be several hops in a row. As the potential relaxes them, without DFT, the hops that it followed to a saddle cross the crystal in the ab plane at 0.18 eV. That figure doesn't count as a value. Every barrier, place, length and energy here, but the perfect crystal's, comes from structures that the learned potential relaxed and DFT didn't. In the supercell the potential has 0.18 eV for the saddle that limits its own easiest path, and on the same structures, with no atom moved, a second potential, PET-OMat, has 0.17 eV."]}, "run_times": {"this_calculation": ["The learned potential PET-MAD, relaxations and nudged elastic bands for an interstitial's hops, then single points of the smaller cell in PET-OMat (81 atoms, at least 8 paths, minima and saddles relaxed again with 321 atoms): 4.1 min on 16 vCPUs (Intel Xeon)."]}}